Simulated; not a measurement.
{"material": "amorphous Si₄₆H₃₅N₁₉ at 1.956 g/cm³", "nominal_atomic_percent": {"H": 35.0, "N": 19.0, "Si": 46.0}, "how_its_cells_were_made": "Learned potentials (NEPs) cooled 6 melts of about 132 atoms (starting temperature 2900 to 3200 K) at 6.5 to 100 K/ps, at the stated density. Of several coolings of each, the amorphous one of lowest energy was annealed by the learned potential PET-MAD. The amorphous ones were 2 from NEP89 and 4 from the NEP fitted to PBEsol. VASP, in r²SCAN+rVV10 without spin, then relaxed each glass's atoms at 0 K. Springs hindered gas molecules from forming while it was hot. The density is an input. So fast a quench leaves far more dangling bonds than a real film has, and the composition may really crystallise or unmix.", "cell": "Number 2 of 6. One cell's values scatter about the glass's.", "atoms_in_the_cell": {"H": 45, "N": 25, "Si": 60}, "structure": {"method": "A learned potential's quench, last relaxed in r²SCAN+rVV10 by our DFT code.", "cubic_cell_side_angstrom": 12.088, "positions_angstrom": {"H": [[2.46, 6.06, 9.99], [4.06, 0.82, 11.29], [6.76, 10.24, 3.44], [8.73, 7.38, 0.5], [7.77, 1.77, 4.39], [11.32, 9.7, 1.76], [0.42, 6.71, 10.07], [5.42, 8.27, 6.59], [12.01, 8.41, 8.98], [10.73, 10.06, 10.48], [3.99, 10.62, 9.73], [10.14, 11.51, 0.91], [0.46, 1.25, 7.3], [8.78, 10.1, 2.31], [11.06, 2.15, 5.01], [4.21, 3.68, 2.66], [1.99, 6.25, 7.84], [3.36, 5.89, 2.18], [5.85, 3.18, 4.52], [0.36, 2.51, 2.62], [0.12, 4.35, 6.22], [0.11, 5.0, 3.91], [2.26, 1.83, 3.88], [3.39, 10.93, 7.73], [9.92, 10.14, 4.45], [6.2, 9.3, 1.33], [1.88, 8.99, 10.85], [8.16, 11.77, 10.49], [3.85, 0.15, 5.32], [5.82, 6.54, 6.77], [8.1, 0.31, 1.9], [5.14, 11.14, 3.6], [10.06, 3.46, 3.71], [5.96, 1.08, 0.75], [8.06, 8.29, 3.38], [10.36, 1.67, 1.52], [9.73, 8.25, 2.17], [5.74, 4.31, 0.92], [5.85, 6.68, 0.4], [5.98, 1.59, 2.75], [9.59, 0.57, 3.85], [11.84, 8.55, 11.53], [10.48, 2.92, 7.68], [5.55, 1.11, 5.93], [9.47, 10.98, 8.64]], "N": [[1.43, 11.2, 6.01], [2.52, 11.13, 3.44], [0.46, 9.34, 4.01], [0.15, 0.19, 3.74], [5.89, 10.88, 11.38], [12.08, 7.25, 2.31], [0.68, 6.94, 5.7], [3.76, 9.69, 5.42], [5.62, 7.87, 4.05], [0.02, 10.91, 8.38], [9.64, 5.72, 2.39], [1.74, 9.59, 1.36], [4.13, 11.12, 1.1], [1.92, 0.71, 1.46], [4.03, 8.54, 0.11], [8.18, 4.93, 0.21], [7.66, 3.66, 2.58], [1.84, 8.84, 7.35], [10.34, 7.48, 4.57], [1.82, 6.81, 0.3], [10.99, 6.18, 0.04], [3.39, 6.92, 5.74], [9.38, 3.87, 9.92], [11.27, 9.17, 6.47], [10.76, 11.88, 6.09]], "Si": [[0.43, 3.74, 0.23], [6.16, 6.24, 3.46], [7.89, 8.65, 10.22], [2.01, 7.24, 6.74], [10.72, 11.13, 9.45], [6.59, 5.15, 9.17], [6.79, 2.53, 3.57], [10.69, 3.03, 9.15], [0.37, 6.12, 1.02], [8.51, 3.47, 11.38], [7.73, 5.49, 5.09], [5.42, 1.33, 9.15], [3.72, 3.56, 11.25], [10.84, 0.74, 4.63], [10.4, 7.17, 2.91], [10.3, 6.21, 7.6], [7.72, 10.65, 11.39], [4.19, 4.01, 6.89], [9.12, 7.17, 5.86], [2.68, 10.18, 6.68], [1.06, 10.93, 4.35], [9.0, 4.44, 3.42], [0.22, 9.27, 7.85], [10.03, 10.29, 5.94], [4.13, 5.08, 3.17], [5.05, 9.78, 0.54], [6.09, 3.2, 10.56], [2.92, 5.81, 11.38], [8.86, 5.33, 9.12], [0.17, 11.92, 6.98], [0.77, 3.65, 9.88], [2.29, 8.51, 0.1], [7.94, 9.26, 6.35], [8.75, 11.19, 1.33], [0.75, 5.26, 5.22], [5.4, 11.04, 9.54], [4.69, 1.74, 6.97], [6.23, 5.12, 6.88], [1.21, 1.33, 2.95], [2.53, 11.15, 1.74], [3.11, 5.22, 5.22], [4.99, 0.17, 0.13], [3.92, 11.08, 4.41], [9.39, 6.06, 0.67], [4.79, 7.12, 11.52], [0.38, 8.97, 2.31], [2.96, 3.65, 8.97], [3.1, 1.37, 8.67], [11.38, 7.29, 10.85], [7.01, 8.98, 4.17], [11.79, 8.22, 5.14], [4.55, 8.13, 5.41], [6.98, 4.87, 1.5], [2.01, 1.95, 0.17], [11.05, 1.1, 10.39], [9.65, 7.47, 9.44], [10.46, 2.37, 0.21], [6.63, 9.33, 8.38], [1.29, 1.28, 10.2], [6.0, 7.4, 9.61]]}}, "density": {"method": "It's an input.", "g_per_cm3": 1.96}, "pressure": {"method": "The static pressure at that density, in r²SCAN+rVV10 by our DFT code.", "known_error": "It was within 1.5 GPa of VASP's in 19 films. It depends on the quench, and isn't a prediction of a deposited film's stress.", "gpa": 0.7}, "thermal_conductivity": {"method": "Calculated by the harmonic theory of Allen and Feldman, in r²SCAN+rVV10 without spin, by our plane-wave PAW DFT code. That relaxed the cell's atoms again at its volume, to 0.003 eV/Å, and found its force constants by perturbation theory, at 500 eV and the k-point (¼, ¼, ¼). They were interpolated to 4×4×4 wavevectors, with the long-ranged forces of the Born charges. A mode's diffusivity sums its couplings to the others by the heat flux, and we gave that sum's delta function a Gaussian's standard deviation of 1.4 meV, which is four spacings of the lower half of the modes. The modes have Bose–Einstein statistics, and the structure is frozen at every temperature. Anharmonicity, the long free paths of sound waves, any electrons' heat and a film's interfaces are left out.", "known_error": "It failed its check, and can read far too low. For 17 films of silicon nitride, silicon and carbon at room temperature, it gave a median 0.7 of the measured value, and 0.4 to 1.0 for eight in ten. It told them apart no better than one constant does. Hydrogenated silicon came out at a third of the measured value, and a bulk diamond-like carbon at under a tenth. Three carbon films read 0.8 to 1.5 at room temperature, and 0.4 to 0.9 at 100 K.", "at_300_k_w_per_m_k": 0.454, "along_x_y_and_z_at_300_k_w_per_m_k": [0.51, 0.426, 0.427], "by_temperature_w_per_m_k": {"100 K": 0.25, "150 K": 0.331, "200 K": 0.386, "250 K": 0.425, "300 K": 0.454, "400 K": 0.493, "500 K": 0.516, "600 K": 0.531}}, "dielectric_response": {"method": "Perturbation theory in r²SCAN+rVV10 by our DFT code, on a shifted 2×2×2 mesh, with the ions' part from the harmonic modes at Γ. One soft mode can dominate that part in a cell.", "known_error": "These weren't checked against measurements, and defect levels in a quenched cell's gap can inflate them. In 16 cells the electronic constant was a median 7% above that of a method in VASP, and the static one 11%.", "electronic_dielectric_constant": 6.34, "static_dielectric_constant": 8.48, "mean_born_charges_e": {"H": -0.51, "N": -2.73, "Si": 1.52}}, "run_times": ["r²SCAN+rVV10 relaxation, perturbation theory with a field and Allen–Feldman sums in our DFT code (130 atoms): 1,700 s on 16 vCPUs (AMD EPYC)."]}